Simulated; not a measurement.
{"formula": "Hf6Zn5In", "space_group": "Immm", "property": "optical response and colour of a metal", "method": {"name": "r²SCAN", "program": "dft", "known_error": "In our tests on 21 metals, its reflectance near 633 nm missed the measured one by 4 percentage points in the median, but by 19 to 28 in copper, TiN and AuAl₂, and in an earlier test by 38 in VN."}, "notes": ["The spectrum is that of independent particles, without local fields or spin–orbit coupling. The free electrons' damping isn't calculated, but taken as 0.1 eV. The transitions between bands are smeared by 0.1 eV, and their lifetimes, which would smooth peaks and dips, are left out.", "A reflectance is a flat surface's at normal incidence, and the colour is that of its mirror reflection in daylight. They and ε are means over polarisations. The film is free-standing and has that mean ε, and the sunlight is AM1.5G. The sphere is far smaller than the wavelength, and a value for a range is a mean over photon energy.", "The lowest plasmon is taken as the first energy at which ε₁ rises through zero with an ε₂ under 2, or under 5 if that zero is sharp. The strongest peak of energy loss can lie far higher. Over 8 eV ε₁ often grazes zero, so the plasmon can be many eV wide, and another zero could have counted. Its energy hasn't been tested against measurement."], "structure": {"cell": {"a": 4.409, "b": 7.545, "c": 13.229}, "sites": [["Hf", "4g", 0, 0.2337, 0], ["Hf", "8l", 0, 0.2584, 0.3312], ["Zn", "2b", 0, 0.5, 0.5], ["Zn", "4i", 0, 0, 0.1731], ["Zn", "4j", 0.5, 0, 0.3367], ["In", "2c", 0.5, 0.5, 0]], "relaxed_in": "r²SCAN", "starting_structure": "a calculated one from the Alexandria database"}, "values": {"unscreened_plasma_energy_of_free_electrons_eV": 3.11, "least_unscreened_plasma_energy_over_polarisations_eV": 2.93, "polarisation_of_plasmon_and_onset": "along a", "lowest_plasmon_eV": 15.17, "interband_onset_eV": null, "reflectance_percent": {"450 nm": 52, "550 nm": 51, "633 nm": 54, "650 nm": 54}, "permittivity_at_633_nm": {"ε1": -0.07, "ε2": 19}, "interband_ε2": {"0.5 eV": 45, "0.75 eV": 48, "1 eV": 41, "1.25 eV": 36, "1.5 eV": 25, "2 eV": 19, "3 eV": 14, "5 eV": 7.2}, "plasmonic_quality_−ε1/ε2_at_633_nm": 0.0, "colour_CIELAB": {"L*": 77, "a*": 2, "b*": 0, "C*": 2}, "sunlight_absorbed_by_an_opaque_piece_percent": 43, "daylight_through_a_10_nm_film_percent": 25, "width_of_hyperbolic_range_eV": 0.0, "absorption_of_a_small_sphere_in_water_um2_per_um3": {"400 to 700 nm": 15, "700 to 1350 nm": 5.0}, "mean_interband_ε2_from_800_to_2500_nm": 39}, "ground_state": {"method": "r²SCAN", "program": "dft", "energy_above_hull_meV_per_atom": 53, "magnetic_order": "none"}, "notes_on_the_results": {"notes": ["The free electrons' plasma energy is 3.11 eV (3.4 along a, 3.0 along b and 2.9 along c). The plasmon is given for light polarised along a, where the crystal conducts best. That polarisation's ε₁ first rises through zero at 0.52 eV, but with an ε₂ of 50 that is too damped to count as a plasmon. The lowest zero that is sharp, or has little loss, is the plasmon at 15.17 eV.", "For light polarised along a, the ε₂ of the transitions between bands is already over 1 at 0.3 eV, the lowest energy that is looked at, so no onset is given. A clear window, in which it stays under 1 just above the plasmon, is looked for only where the plasmon lies under 5 eV.", "At 633 nm, by axis, ε is −1.5 + 18i along a, 2.8 + 22i along b and −1.4 + 18i along c.", "The absorption of a small sphere of it in water has no strong, clear peak between 0.5 and 5 eV, but rises to 65 μm² per μm³ by 5 eV. The sphere's plasmon needs ε₁ near −3.5 and a small ε₂.", "From 6.04 eV to 7.69 eV, ε₁ is negative for one polarisation and positive for another, and that is the widest of several such stretches. But to count as hyperbolic it has to be larger in size than ε₂ in both, and no such range is 0.05 eV wide. Within that stretch it comes nearest at 7.10 eV, where ε is −1.5 + 6.3i along a, 1.5 + 6.0i along b and −1.4 + 6.5i along c."]}, "run_times": {"this_property": ["r²SCAN single point with independent-particle optics (12 atoms, 300 k-points, 150-point k-mesh for the optics, 212 bands, k·p interpolation between the k-points): 5.0 min on 4 vCPUs (Intel Xeon)."]}}